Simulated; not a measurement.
{"formula": "C8H10N4O2", "space_group": "P-1", "property": "Bader charges", "method": {"name": "r²SCAN+rVV10, with Bader's analysis of the density", "program": "our DFT code", "known_error": "In our tests on over 100 crystals, our DFT code's and VASP's mean charges of an element differed by 0.01 e in the median, and by about 0.3 e at most, in perchlorates, where our DFT code's match a calculation with all the electrons."}, "notes": ["Sites are numbered by element in the order of the structure's list, and are given only where an element's atoms differ by 0.05 e or more.", "A Bader charge is not an oxidation state: in a salt it's usually smaller, and in an alloy it also counts how the atoms share the space.", "Our own script averages the atoms' charges, and gives any maximum of the density on a bond between two like atoms of a non-metal or metalloid to those atoms."], "caution": "The crystal's structure or ground state is in some doubt; see the notes after the results.", "values": {"mean_charges_e": {"C": 0.16, "H": 0.08, "O": -0.52, "N": -0.27}, "charges_of_unlike_sites_e": {"C1": 0.43, "C2": 0.27, "C3": 0.0, "C4": 0.0, "C5": -0.01, "C6": 0.0, "C7": 0.29, "C8": 0.32, "N1": -0.62, "N2": 0.3, "N3": -0.06, "N4": -0.7}, "mean_basin_volumes_Å3": {"C": 9.7, "H": 5.7, "O": 16.3, "N": 10.8}}, "structure": {"cell": {"a": 5.835, "b": 7.307, "c": 10.088, "alpha": 100.83, "beta": 92.8, "gamma": 94.26}, "sites": [["C", "2i", 0.0692, 0.3781, 0.1535], ["C", "2i", 0.0891, 0.8444, 0.0931], ["C", "2i", 0.1404, 0.2293, 0.9254], ["C", "2i", 0.1606, 0.6993, 0.8677], ["C", "2i", 0.2178, 0.3408, 0.0475], ["C", "2i", 0.2395, 0.8093, 0.99], ["C", "2i", 0.2486, 0.7253, 0.5071], ["C", "2i", 0.3499, 0.2746, 0.5699], ["H", "2i", 0.1435, 0.6113, 0.5364], ["H", "2i", 0.2541, 0.1987, 0.8438], ["H", "2i", 0.2761, 0.6705, 0.7869], ["H", "2i", 0.1336, 0.8122, 0.4629], ["H", "2i", 0.2505, 0.356, 0.6446], ["H", "2i", 0.3477, 0.8084, 0.5948], ["H", "2i", 0.2848, 0.281, 0.4678], ["H", "2i", 0.3341, 0.1282, 0.5809], ["H", "2i", 0.3935, 0.4024, 0.0628], ["H", "2i", 0.4158, 0.869, 1.0067], ["O", "2i", 0.0344, 0.9996, 0.3078], ["O", "2i", 0.3801, 0.0124, 0.2378], ["N", "2i", 0.1302, 0.4918, 0.2788], ["N", "2i", 0.1725, 0.9589, 0.2203], ["N", "2i", 0.3477, 0.5419, 0.2957], ["N", "2i", 0.4107, 0.6526, 0.4098]], "relaxed_in": "r²SCAN+rVV10", "starting_structure": "a measured one from the Crystallography Open Database"}, "ground_state": {"method": "r²SCAN+rVV10", "program": "our DFT code", "energy_above_hull_meV_per_atom": 390, "magnetic_order": "none"}, "notes_on_the_results": {"notes": ["The remaining notes are on the crystal's structure and ground state.", "Its volume ends 10% smaller than in the measured structure from which it began. The calculation leaves out thermal and zero-point expansion.", "In our tests on crystals of molecules, so narrow a gap in r²SCAN+rVV10 was typically 25 to 40% narrower than HSE06's, which may itself be too narrow."]}, "run_times": {"this_property": ["Our DFT code, r²SCAN+rVV10 single point with Bader charges (48 atoms, 96 k-points): 22 s on 16 vCPUs (Intel Xeon)."]}}